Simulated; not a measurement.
{"formula": "Ba2La4Sb3O2", "space_group": "I4/mmm", "property": "optical response and colour of a metal", "method": {"name": "r²SCAN+rVV10", "program": "dft", "known_error": "In our tests on 21 metals, its reflectance near 633 nm missed the measured one by 4 percentage points in the median, but by 19 to 28 in copper, TiN and AuAl₂, and in an earlier test by 38 in VN."}, "notes": ["The spectrum is that of independent particles, without local fields or spin–orbit coupling. The free electrons' damping isn't calculated, but taken as 0.1 eV. The transitions between bands are smeared by 0.1 eV, and their lifetimes, which would smooth peaks and dips, are left out.", "A reflectance is a flat surface's at normal incidence, and the colour is that of its mirror reflection in daylight. They and ε are means over polarisations. The film is free-standing and has that mean ε, and the sunlight is AM1.5G. The sphere is far smaller than the wavelength, and a value for a range is a mean over photon energy. The dip is the lowest clear local minimum from 390 to 750 nm, and its place is only rough.", "r²SCAN+rVV10 misplaces the f levels of La, so the transitions from or to them are unreliable.", "The lowest plasmon is taken as the first energy at which ε₁ rises through zero with an ε₂ under 2, or under 5 if that zero is sharp. The strongest peak of energy loss can lie far higher. Over 8 eV ε₁ often grazes zero, so the plasmon can be many eV wide, and another zero could have counted. Its energy hasn't been tested against measurement."], "structure": {"cell": {"a": 4.951, "c": 27.175}, "sites": [["Ba", "4e", 0, 0, 0.3038], ["La", "8g", 0, 0.5, 0.0792], ["Sb", "2a", 0, 0, 0], ["Sb", "4e", 0, 0, 0.1681], ["O", "4e", 0, 0, 0.405]], "relaxed_in": "r²SCAN+rVV10", "starting_structure": "a calculated one from the Alexandria database"}, "values": {"unscreened_plasma_energy_of_free_electrons_eV": 2.38, "least_unscreened_plasma_energy_over_polarisations_eV": 0.26, "polarisation_of_plasmon_and_onset": "across c", "lowest_plasmon_eV": 10.93, "interband_onset_eV": null, "reflectance_percent": {"450 nm": 35, "550 nm": 29, "633 nm": 23, "650 nm": 24}, "permittivity_at_633_nm": {"ε1": 5.5, "ε2": 4.5}, "dip_in_reflectance": {"wavelength_nm": 620, "reflectance_percent": 23}, "interband_ε2": {"0.5 eV": 18, "0.75 eV": 20, "1 eV": 5.4, "1.25 eV": 7.4, "1.5 eV": 6.2, "2 eV": 4.0, "3 eV": 9.5, "5 eV": 7.0}, "colour_CIELAB": {"L*": 60, "a*": -5, "b*": -10, "C*": 11}, "sunlight_absorbed_by_an_opaque_piece_percent": 66, "daylight_through_a_10_nm_film_percent": 56, "width_of_hyperbolic_range_eV": 0.05, "absorption_of_a_small_sphere_in_water_um2_per_um3": {"400 to 700 nm": 11, "700 to 1350 nm": 11}, "mean_interband_ε2_from_800_to_2500_nm": 11}, "ground_state": {"method": "r²SCAN+rVV10", "program": "dft", "energy_above_hull_meV_per_atom": 30, "magnetic_order": "none"}, "notes_on_the_results": {"notes": ["The free electrons' plasma energy is 2.38 eV (2.9 across c and 0.3 along c). The plasmon is given for light polarised across c, where the crystal conducts best. That polarisation's ε₁ first rises through zero at 1.06 eV, but with an ε₂ of 4.8 that is too damped to count as a plasmon. With such a loss a zero counts only if its width is under a fifth of its energy, and this one's width is 0.29 eV, which depends on the assumed damping. The lowest zero that is sharp, or has little loss, is the plasmon at 10.93 eV.", "Up to 8 eV, the mean ε₂ of the transitions between bands has local peaks of 24 at 0.6 eV, 11 at 3.6 eV and 7.5 at 5.4 eV. For light polarised across c, the ε₂ of the transitions between bands is already over 1 at 0.3 eV, the lowest energy that is looked at, so no onset is given. A clear window, in which it stays under 1 just above the plasmon, is looked for only where the plasmon lies under 5 eV.", "Between 0.5 and 5 eV, a small sphere of it in water absorbs with its most prominent peak at 0.98 eV, where its cross-section for each volume is 17 μm² per μm³ and ε is −3.3 + 4.8i for the polarisation that absorbs most. By 5 eV that cross-section has risen further, to 45. The sphere's plasmon needs ε₁ near −3.5 and a small ε₂.", "From 0.3 eV, the lowest energy that is looked at, to 0.35 eV the crystal is hyperbolic: ε₁ is negative for one polarisation and positive for another, and in both larger in size than ε₂. The loss matters least at 0.30 eV, where ε is −56 + 46i across c and 25 + 0.53i along c. Its upper end is set by the negative ε₁, and just beyond it ε is −37 + 37i across c."]}, "run_times": {"this_property": ["r²SCAN+rVV10 single point with independent-particle optics (11 atoms, 243 k-points, 211 bands, k·p interpolation between the k-points): 2.6 min on 4 vCPUs (AMD EPYC)."]}}